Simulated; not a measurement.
{"formula": "Y4W2Ge3C3", "space_group": "C2/c", "property": "orbital make-up of the electronic states", "method": {"name": "r²SCAN, with Löwdin's projections of the states", "program": "our DFT code", "known_error": "In our tests on 61 crystals, our DFT code and VASP agreed within 0.05 eV on a centre and 1 point on a share nine times in ten, but another choice of orbitals often changes a share by 10 to 60% of itself, and typically moves a centre by 0.1 eV, or by 0.3 for an early metal's d and 0.7 for a metal's p."}, "notes": ["Our DFT code projects the states on free atoms' orbitals, made orthogonal by Löwdin's method, and our own script averages over energy, so counts and shares are approximate.", "A shell's centre is the mean energy of the middle 80% of its filled states, over all its element's atoms, and its marks are the means around their 10% and 90% points. Its count includes its share of the bonds, so a formally empty shell has one too.", "Energies are from the Fermi level, and states are counted down to −17 eV. A shell may have gaps between its marks, so its centre is a mean and needn't be a level. Weight in a distant band can pull a mark far out, and the centre too.", "Densities of states are of both spins, and are converged to about 5%, except beside narrow peaks and in dips. Those at the Fermi level are averaged over about 0.1 eV, so beside a steep edge they take in its tail.", "The rest of the states lies in shells that aren't named, such as most elements' outer s, or in no orbital, as between the atoms. Most metals' empty p shells aren't projected on, so their neighbours' counts and shares take in part of that weight.", "The d shell of Y is wide enough to take in part of the neighbours' states, so its weight in the filled states and at the Fermi level can be too high.", "These states are calculated without spin–orbit coupling, which would split W 5d."], "values": {"filled_shells": {"Y 4d": {"electrons_per_atom": 2.1, "centre_eV": null, "lower_mark_eV": null, "upper_mark_eV": -0.5}, "W 5d": {"electrons_per_atom": 4.8, "centre_eV": -3.28, "lower_mark_eV": null, "upper_mark_eV": -0.6}, "Ge 4s": {"electrons_per_atom": 1.4, "centre_eV": -8.94, "lower_mark_eV": -12.1, "upper_mark_eV": -5.0}, "Ge 4p": {"electrons_per_atom": 2.9, "centre_eV": -3.31, "lower_mark_eV": null, "upper_mark_eV": -1.3}, "C 2p": {"electrons_per_atom": 3.2, "centre_eV": -3.59, "lower_mark_eV": -5.1, "upper_mark_eV": -1.9}}, "states_at_the_fermi_level_per_eV_per_atom": 0.37, "mean_states_per_eV_per_atom_in_ranges_from_the_fermi_level": {"−1.5 to 0 eV": 0.33, "−0.3 to 0 eV": 0.34, "0 to 0.3 eV": 0.31, "0 to 1.5 eV": 0.41}, "shares_at_the_fermi_level_percent": {"Y 4d": 36, "W 5d": 32, "Ge 4p": 18, "C 2p": 7, "Ge 4s": 2, "the rest": 6}, "states_at_the_fermi_level_per_eV_per_atom_of_its_element": {"Y 4d": 0.4, "W 5d": 0.71, "Ge 4s": 0.025, "Ge 4p": 0.26, "C 2p": 0.098}}, "structure": {"cell": {"a": 10.192, "b": 5.958, "c": 13.965, "beta": 104.43}, "sites": [["Y", "8f", 0.1181, 0.0727, 0.1037], ["Y", "8f", 0.2088, 0.0907, 0.3959], ["W", "8f", 0.0661, 0.4097, 0.9262], ["Ge", "4e", 0, 0.831, 0.25], ["Ge", "8f", 0.1267, 0.4611, 0.2472], ["C", "4c", 0.25, 0.25, 0], ["C", "8f", 0.0741, 0.2773, 0.5]], "relaxed_in": "r²SCAN", "starting_structure": "a calculated one from the Open Quantum Materials Database"}, "ground_state": {"method": "r²SCAN", "program": "our DFT code", "energy_above_hull_meV_per_atom": 94, "magnetic_order": "none"}, "notes_on_the_results": {"notes": ["Part of Y 4d lies far down, among the s bands, which pull its lower mark down to −9.2 eV, and can pull its centre too, which comes out at −3.12 eV, so neither is given as a value.", "Part of W 5d lies far down, among the s bands, which pull its lower mark down to −7.7 eV, so that isn't given as a value.", "Part of Ge 4p lies far down, among the s bands, which pull its lower mark down to −7.5 eV, so that isn't given as a value.", "Within 1.5 eV of the Fermi level the density of states, per eV and atom and averaged over about 0.1 eV, is highest (0.49) at −0.55 eV. Within 1.5 eV of the Fermi level it is lowest (0.10) at the lower end of that range."]}, "run_times": {"this_property": ["Our DFT code, r²SCAN single point with density of states (24 atoms, 7×7×7 k-mesh, 13×13×13 k-mesh for the density of states): 6.8 min on 16 vCPUs (Intel Xeon)."]}}